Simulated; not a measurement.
{"formula": "MgAl2O4", "space_group": "Fd-3m", "property": "sound speeds, the Debye temperature, and rough estimates of the thermal conductivity", "method": {"name": "Christoffel's equation for sound, starting from the crystal as relaxed in SCAN", "program": "VASP 6.6.1", "run_in": "SCAN", "by_quantity": ["Debye temperature, longitudinal speed of sound, transverse speed of sound: SCAN, from the elastic constants"], "in_general": "The elastic constants, from strained cells in the ground state's own method, give the speeds and the Debye temperature. Cahill's model gives the conductivity of a glass, and Slack's formula a rough one for the crystal, with no scattering calculated and the anharmonicity guessed from Poisson's ratio. In our test on 51 measured crystals, with r²SCAN's elastic constants, Slack's was typically off by a factor of 2.6, either way. The ground state's own program gives the stresses. Our own scripts fit the elastic constants to them, and apply the published formulas."}, "values": {"longitudinal_sound_speed_of_a_polycrystal_in_km/s": 9.87, "shear_sound_speed_of_a_polycrystal_in_km/s": 5.48, "Debye_mean_of_the_sound_speeds_in_km/s": 6.02, "highest_sound_speed_in_any_direction_in_km/s": 10.71, "lowest_sound_speed_in_any_direction_in_km/s": 4.19, "acoustic_impedance_of_a_polycrystal_in_MRayl": 35.6, "Debye_temperature_from_the_elastic_constants_in_K": 850, "least_lattice_thermal_conductivity_at_300_K_by_Cahill's_model_in_W/(m_K)": 1.67, "lattice_thermal_conductivity_at_300_K_by_Slack's_formula_in_W/(m_K)": 17.8}, "structure": {"origin_choice": 2, "cell": {"a": 8.063}, "sites": [["Mg", "8a", 0.125, 0.125, 0.125], ["Al", "16d", 0.5, 0.5, 0.5], ["O", "32e", 0.2635, 0.2635, 0.2635]], "relaxed_in": "SCAN", "starting_structure": "a measured one from the Crystallography Open Database"}, "notes_on_the_results": {"notes": ["Sound, from the elastic constants by VASP's SCAN: in a polycrystal 9.87 km/s lengthwise and 5.48 in shear, from a bulk modulus of 206 GPa, a shear modulus of 108 GPa and a density of 3.61 g/cm³. Its acoustic impedance is 35.6 MRayl.", "The three waves' speeds in km/s are 8.98, 6.57 and 6.57 along a. Over all directions they range from 4.19 to 10.71.", "Debye temperature: 850 K, from a mean speed of 6.02 km/s, which is over the single crystal's directions and weights the slowest waves most.", "Cahill's model gives 1.67 W/(m K) at 300 K for the conductivity that its lattice would have as a glass, which is roughly the least that it could have.", "Slack's formula gives 18 W/(m K) at 300 K, for 14 atoms in the primitive cell and a Grüneisen parameter of 1.64, which is only guessed from Poisson's ratio, 0.28. No scattering of phonons was calculated."]}, "run_times": {"this_calculation": ["The learned potential PET-OMat, finite-difference Hessian to precondition DFT's relaxation, 3 runs (14 atoms): 16 to 17 s each on 4 vCPUs (AMD EPYC), summing to 50 s.", "VASP, SCAN relaxation in a fixed cell for the elastic constants, 2 runs (14 atoms, 5×5×5 k-mesh, 3 steps): 2.2 to 2.6 min each on 16 vCPUs.", "VASP, SCAN relaxation in a fixed cell for the elastic constants (14 atoms, 5×5×5 k-mesh, 1 step): 78 s on 4 vCPUs (AMD EPYC).", "Together these used 85 vCPU-minutes."]}}